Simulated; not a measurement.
{"formula": "Ag3Pt3Te8", "space_group": "R-3m", "property": "orbital make-up of the electronic states", "method": {"name": "r²SCAN+rVV10, with Löwdin's projections of the states", "program": "our DFT code", "known_error": "In our tests on 61 crystals, our DFT code and VASP agreed within 0.05 eV on a centre and 1 point on a share nine times in ten, but another choice of orbitals often changes a share by 10 to 60% of itself, and typically moves a centre by 0.1 eV, or by 0.3 for an early metal's d and 0.7 for a metal's p."}, "notes": ["Our DFT code projects the states on free atoms' orbitals, made orthogonal by Löwdin's method, and our own script averages over energy, so counts and shares are approximate.", "A shell's centre is the mean energy of the middle 80% of its filled states, over all its element's atoms, and its marks are the means around their 10% and 90% points. Its count includes its share of the bonds, so a formally empty shell has one too.", "Energies are from the Fermi level, and states are counted down to −12 eV, or −17 for Te 5s and Te 5p. A shell may have gaps between its marks, so its centre is a mean and needn't be a level. Weight in a distant band can pull a mark far out, and the centre too.", "Densities of states are of both spins, and are converged to about 5%, except beside narrow peaks and in dips. Those at the Fermi level are averaged over about 0.1 eV, so beside a steep edge they take in its tail.", "The rest of the states lies in shells that aren't named, such as most elements' outer s, or in no orbital, as between the atoms. Most metals' empty p shells aren't projected on, so their neighbours' counts and shares take in part of that weight.", "These states are calculated without spin–orbit coupling, which would split Pt 5d and Te 5p."], "values": {"filled_shells": {"Ag 4d": {"electrons_per_atom": 9.8, "centre_eV": -4.87, "lower_mark_eV": -5.8, "upper_mark_eV": -3.5}, "Pt 5d": {"electrons_per_atom": 8.8, "centre_eV": -4.31, "lower_mark_eV": -5.9, "upper_mark_eV": -2.5}, "Te 5s": {"electrons_per_atom": 1.9, "centre_eV": -11.94, "lower_mark_eV": -13.1, "upper_mark_eV": -7.4}, "Te 5p": {"electrons_per_atom": 4.3, "centre_eV": -3.57, "lower_mark_eV": -6.2, "upper_mark_eV": -0.8}}, "states_at_the_fermi_level_per_eV_per_atom": 0.57, "mean_states_per_eV_per_atom_in_ranges_from_the_fermi_level": {"−1.5 to 0 eV": 0.38, "−0.3 to 0 eV": 0.43, "0 to 0.3 eV": 0.57, "0 to 1.5 eV": 0.54}, "shares_at_the_fermi_level_percent": {"Te 5p": 66, "Pt 5d": 15, "Ag 4d": 8, "Te 5s": 4, "the rest": 6}, "states_at_the_fermi_level_per_eV_per_atom_of_its_element": {"Ag 4d": 0.21, "Pt 5d": 0.41, "Te 5s": 0.042, "Te 5p": 0.66}}, "structure": {"cell": {"a": 8.135, "c": 19.845}, "sites": [["Ag", "3a", 0, 0, 0], ["Ag", "6c", 0, 0, 0.3784], ["Pt", "9d", 0.5, 0, 0.5], ["Te", "6c", 0, 0, 0.2359], ["Te", "18h", 0.1522, 0.8478, 0.0921]], "relaxed_in": "r²SCAN+rVV10", "starting_structure": "a calculated one from the Alexandria database"}, "ground_state": {"method": "r²SCAN+rVV10", "program": "our DFT code", "energy_above_hull_meV_per_atom": 110, "magnetic_order": "none"}, "notes_on_the_results": {"notes": ["Within 1.5 eV of the Fermi level the density of states, per eV and atom and averaged over about 0.1 eV, is highest (0.63) at +1.15 eV. Within 1.5 eV of the Fermi level it is lowest (0.17) at −1.25 eV."]}, "run_times": {"this_property": ["Our DFT code, r²SCAN+rVV10 single point with density of states (14 atoms, 6×6×6 k-mesh, 10×10×10 k-mesh for the density of states): 84 s on 16 vCPUs (Intel Xeon)."]}}